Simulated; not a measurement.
{"formula": "Cs4OCl2", "space_group": "C2/m", "property": "electric field gradients and quadrupole couplings", "method": {"name": "r²SCAN+rVV10", "program": "dft", "known_error": "In our tests on 74 crystals, 83 quadrupole couplings of various elements lay typically 10% from the measured ones, and within 25% four times in five, though small ones can be far off."}, "notes": ["The gradients are for atoms at rest. Vzz is the tensor's principal value of largest size. A coupling is the size of eQVzz/h, for the isotope's tabulated quadrupole moment Q (Stone, IAEA, INDC(NDS)-0833, 2021). A site's number counts its element's sites in the structure's order.", "The remaining notes are on the crystal's structure and ground state.", "The gap in r²SCAN+rVV10 is typically 20 to 30% too narrow, by our tests."], "caution": "Some of these results are doubtful; see the notes after them.", "structure": {"cell": {"a": 13.269, "b": 4.405, "c": 9.092, "beta": 114.3}, "sites": [["Cs", "4i", 0.0601, 0, 0.3374], ["Cs", "4i", 0.349, 0, 0.9495], ["O", "2a", 0, 0, 0], ["Cl", "4i", 0.3411, 0, 0.3342]], "relaxed_in": "r²SCAN+rVV10", "starting_structure": "a calculated one from the Alexandria database"}, "values": {"sites": {"Cs1": {"Vzz_1e21_V_per_m2": -15.9, "asymmetry": 0.44, "isotope": "133Cs", "quadrupole_coupling_size_MHz": 1.32, "highest_NQR_line_MHz": 0.278}, "Cs2": {"Vzz_1e21_V_per_m2": 13.4, "asymmetry": 0.72, "isotope": "133Cs", "quadrupole_coupling_size_MHz": 1.11, "highest_NQR_line_MHz": 0.225}, "O": {"Vzz_1e21_V_per_m2": -0.38, "asymmetry": 0.96, "isotope": "17O", "quadrupole_coupling_size_MHz": 0.238, "highest_NQR_line_MHz": 0.063}, "Cl": {"Vzz_1e21_V_per_m2": 1.35, "asymmetry": 0.13, "Vzz_axis": "at 69° to its shortest bond (to Cs)", "isotope": "35Cl", "quadrupole_coupling_size_MHz": 2.66, "highest_NQR_line_MHz": 1.34}}}, "ground_state": {"method": "r²SCAN+rVV10", "program": "dft", "energy_above_hull_meV_per_atom": 29, "magnetic_order": "none"}, "notes_on_the_results": {"notes": ["By Löwdin's projections, Cl's p orbital along the axis of Vzz holds 1.82 electrons, and the two across it 1.82 each on average. These counts move charge from anions to cations, so they compare only between sites with like neighbours, and to about 0.03 electron. In our tests an imbalance of under 0.2 electron followed the gradient poorly.", "Where the asymmetry is near 1, Vzz's sign and axis say little."]}, "run_times": {"this_property": ["r²SCAN+rVV10 single point with electric field gradients (7 atoms, 189 k-points): 36 s on 4 vCPUs (Intel Xeon).", "r²SCAN+rVV10 single point (7 atoms, 189 k-points): 45 s on 4 vCPUs (Intel Xeon).", "Together these used 5.4 vCPU-minutes."]}}